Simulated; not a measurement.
{"formula": "C11H8Br3O7Re", "space_group": "P-1", "property": "electric field gradients and quadrupole couplings", "method": {"name": "r²SCAN+rVV10", "program": "dft", "known_error": "In our tests on 74 crystals, 83 quadrupole couplings of various elements lay typically 10% from the measured ones, and within 25% four times in five, though small ones can be far off."}, "notes": ["The gradients are for atoms at rest. Vzz is the tensor's principal value of largest size. A coupling is the size of eQVzz/h, for the isotope's tabulated quadrupole moment Q (Stone, IAEA, INDC(NDS)-0833, 2021). A site's number counts its element's sites in the structure's order. The gradients are calculated with harder PAW data than usual, which can change the gradients at elements other than Re by about a tenth.", "Spin–orbit coupling is left out, which can move the gradients at and beside Re. In our tests it moved some heavy elements' by next to nothing, and Bi's in Bi₂Se₃ by over half.", "Our tests had no ²H. Where water or a CH₃, NH₃ or NH₄ group turns, a measured coupling is an average, and can be far smaller.", "The remaining notes are on the crystal's structure and ground state.", "In a crystal of molecules, the gap in r²SCAN+rVV10 was typically 35 to 45% narrower than by G₀W₀ in our tests."], "caution": "Some of these results are doubtful; see the notes after them.", "values": {"sites": {"Re": {"Vzz_1e21_V_per_m2": -13.2, "asymmetry": 0.28, "Vzz_axis": "at 87° to its shortest bond (to C)", "isotope": "187Re", "quadrupole_coupling_size_MHz": 619, "highest_NQR_line_MHz": 183}, "H1": {"Vzz_1e21_V_per_m2": 3.51, "asymmetry": 0.1, "isotope": "2H", "quadrupole_coupling_size_MHz": 0.243, "highest_NQR_line_MHz": 0.188}, "H2": {"Vzz_1e21_V_per_m2": 2.72, "asymmetry": 0.15, "isotope": "2H", "quadrupole_coupling_size_MHz": 0.188, "highest_NQR_line_MHz": 0.148}, "H3": {"Vzz_1e21_V_per_m2": 2.68, "asymmetry": 0.09, "isotope": "2H", "quadrupole_coupling_size_MHz": 0.185, "highest_NQR_line_MHz": 0.143}, "H4": {"Vzz_1e21_V_per_m2": 2.7, "asymmetry": 0.09, "isotope": "2H", "quadrupole_coupling_size_MHz": 0.187, "highest_NQR_line_MHz": 0.144}, "H5": {"Vzz_1e21_V_per_m2": 2.63, "asymmetry": 0.09, "isotope": "2H", "quadrupole_coupling_size_MHz": 0.182, "highest_NQR_line_MHz": 0.14}, "H6": {"Vzz_1e21_V_per_m2": 3.93, "asymmetry": 0.14, "isotope": "2H", "quadrupole_coupling_size_MHz": 0.271, "highest_NQR_line_MHz": 0.213}, "H7": {"Vzz_1e21_V_per_m2": 2.61, "asymmetry": 0.07, "isotope": "2H", "quadrupole_coupling_size_MHz": 0.18, "highest_NQR_line_MHz": 0.138}, "H8": {"Vzz_1e21_V_per_m2": 2.63, "asymmetry": 0.08, "isotope": "2H", "quadrupole_coupling_size_MHz": 0.182, "highest_NQR_line_MHz": 0.14}, "C1": {"Vzz_1e21_V_per_m2": -7.17, "asymmetry": 0.04}, "C2": {"Vzz_1e21_V_per_m2": 2.86, "asymmetry": 0.78}, "C3": {"Vzz_1e21_V_per_m2": -3.52, "asymmetry": 0.61}, "C4": {"Vzz_1e21_V_per_m2": -7.02, "asymmetry": 0.02}, "C5": {"Vzz_1e21_V_per_m2": 3.03, "asymmetry": 0.58}, "C6": {"Vzz_1e21_V_per_m2": -7.17, "asymmetry": 0.02}, "C7": {"Vzz_1e21_V_per_m2": 3.54, "asymmetry": 0.21}, "C8": {"Vzz_1e21_V_per_m2": 4.53, "asymmetry": 0.07}, "C9": {"Vzz_1e21_V_per_m2": -3.52, "asymmetry": 0.54}, "C10": {"Vzz_1e21_V_per_m2": -3.51, "asymmetry": 0.33}, "C11": {"Vzz_1e21_V_per_m2": 3.64, "asymmetry": 0.26}, "O1": {"Vzz_1e21_V_per_m2": 11.9, "asymmetry": 0.7, "isotope": "17O", "quadrupole_coupling_size_MHz": 7.39, "highest_NQR_line_MHz": 2.06}, "O2": {"Vzz_1e21_V_per_m2": -0.87, "asymmetry": 0.68, "isotope": "17O", "quadrupole_coupling_size_MHz": 0.537, "highest_NQR_line_MHz": 0.15}, "O3": {"Vzz_1e21_V_per_m2": -12.1, "asymmetry": 0.71, "isotope": "17O", "quadrupole_coupling_size_MHz": 7.49, "highest_NQR_line_MHz": 2.08}, "O4": {"Vzz_1e21_V_per_m2": 11.6, "asymmetry": 0.94, "isotope": "17O", "quadrupole_coupling_size_MHz": 7.17, "highest_NQR_line_MHz": 1.92}, "O5": {"Vzz_1e21_V_per_m2": 1.76, "asymmetry": 0.19, "isotope": "17O", "quadrupole_coupling_size_MHz": 1.09, "highest_NQR_line_MHz": 0.325}, "O6": {"Vzz_1e21_V_per_m2": -0.93, "asymmetry": 0.93, "isotope": "17O", "quadrupole_coupling_size_MHz": 0.577, "highest_NQR_line_MHz": 0.154}, "O7": {"Vzz_1e21_V_per_m2": -17.0, "asymmetry": 0.85, "isotope": "17O", "quadrupole_coupling_size_MHz": 10.5, "highest_NQR_line_MHz": 2.86}, "Br1": {"Vzz_1e21_V_per_m2": 77.8, "asymmetry": 0.16, "isotope": "79Br", "quadrupole_coupling_size_MHz": 581, "highest_NQR_line_MHz": 292}, "Br2": {"Vzz_1e21_V_per_m2": 78.9, "asymmetry": 0.2, "isotope": "79Br", "quadrupole_coupling_size_MHz": 589, "highest_NQR_line_MHz": 296}, "Br3": {"Vzz_1e21_V_per_m2": 79.2, "asymmetry": 0.16, "isotope": "79Br", "quadrupole_coupling_size_MHz": 591, "highest_NQR_line_MHz": 297}}}, "structure": {"cell": {"a": 8.902, "b": 9.358, "c": 9.86, "alpha": 108.96, "beta": 95.07, "gamma": 101.62}, "sites": [["Re", "2i", 0.0426, 0.0096, 0.2564], ["H", "2i", 0.0951, 0.874, 0.9303], ["H", "2i", 0.2106, 0.9025, 0.8213], ["H", "2i", 0.2421, 0.6148, 0.6599], ["H", "2i", 0.2441, 0.6812, 0.1965], ["H", "2i", 0.2523, 0.6623, 0.5007], ["H", "2i", 0.3251, 0.9093, 0.6354], ["H", "2i", 0.4261, 0.6674, 0.6102], ["H", "2i", 0.4785, 0.6067, 0.8387], ["C", "2i", 0.0456, 0.1873, 0.4196], ["C", "2i", 0.116, 0.3095, 0.9435], ["C", "2i", 0.1507, 0.4469, 0.067], ["C", "2i", 0.1859, 0.9525, 0.3686], ["C", "2i", 0.2025, 0.2805, 0.8217], ["C", "2i", 0.2147, 0.1373, 0.2162], ["C", "2i", 0.2482, 0.5922, 0.0952], ["C", "2i", 0.3103, 0.6898, 0.6114], ["C", "2i", 0.3266, 0.3909, 0.8035], ["C", "2i", 0.3483, 0.6382, 0.0092], ["C", "2i", 0.3881, 0.5475, 0.882], ["O", "2i", 0.002, 0.195, 0.9339], ["O", "2i", 0.0434, 0.2978, 0.5158], ["O", "2i", 0.136, 0.9464, 0.8825], ["O", "2i", 0.1593, 0.1432, 0.7262], ["O", "2i", 0.2766, 0.9167, 0.4354], ["O", "2i", 0.3204, 0.217, 0.1947], ["O", "2i", 0.3211, 0.8485, 0.6984], ["Br", "2i", 0.0358, 0.439, 0.2188], ["Br", "2i", 0.4194, 0.3129, 0.6374], ["Br", "2i", 0.4489, 0.8534, 0.079]], "relaxed_in": "r²SCAN+rVV10", "starting_structure": "a measured one from the Crystallography Open Database"}, "ground_state": {"method": "r²SCAN+rVV10", "program": "dft", "energy_above_hull_meV_per_atom": 253, "magnetic_order": "none"}, "notes_on_the_results": {"notes": ["By Löwdin's projections, Re's d orbitals hold 5.72 electrons, and dxy + dx²−y² − (dxz + dyz)/2 − dz² is +0.15, with z along the axis of Vzz. These counts move charge from anions to cations, so they compare only between sites with like neighbours, and to about 0.03 electron. A positive imbalance makes Vzz more positive, but uneven p orbitals, which aren't counted, often outweigh it.", "Where the asymmetry is near 1, Vzz's sign and axis say little."]}, "run_times": {"this_property": ["r²SCAN+rVV10 single point with electric field gradients (60 atoms, 60 k-points, 800 eV cutoff): 4.1 min on 16 vCPUs (Intel Xeon).", "r²SCAN+rVV10 single point (60 atoms, 60 k-points): 37 s on 16 vCPUs (AMD EPYC).", "Together these used 75 vCPU-minutes."]}}